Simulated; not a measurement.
{"formula": "MgHf2Zr2", "space_group": "C2/c", "property": "optical response and colour of a metal", "method": {"name": "r²SCAN", "program": "dft", "known_error": "In our tests on 21 metals, its reflectance near 633 nm missed the measured one by 4 percentage points in the median, but by 19 to 28 in copper, TiN and AuAl₂, and in an earlier test by 38 in VN."}, "notes": ["The spectrum is that of independent particles, without local fields or spin–orbit coupling. The free electrons' damping isn't calculated, but taken as 0.1 eV. The transitions between bands are smeared by 0.1 eV, and their lifetimes, which would smooth peaks and dips, are left out.", "A reflectance is a flat surface's at normal incidence, and the colour is that of its mirror reflection in daylight. They and ε are means over polarisations. The film is free-standing and has that mean ε, and the sunlight is AM1.5G. The sphere is far smaller than the wavelength, and a value for a range is a mean over photon energy.", "The lowest plasmon is taken as the first energy at which ε₁ rises through zero with an ε₂ under 2, or under 5 if that zero is sharp. The strongest peak of energy loss can lie far higher. Over 8 eV ε₁ often grazes zero, so the plasmon can be many eV wide, and another zero could have counted. Its energy hasn't been tested against measurement."], "values": {"unscreened_plasma_energy_of_free_electrons_eV": 2.28, "least_unscreened_plasma_energy_over_polarisations_eV": 2.14, "polarisation_of_plasmon_and_onset": "in the direction in which the crystal conducts best", "lowest_plasmon_eV": 15.74, "interband_onset_eV": null, "reflectance_percent": {"450 nm": 56, "550 nm": 57, "633 nm": 56, "650 nm": 56}, "permittivity_at_633_nm": {"ε1": 0.49, "ε2": 24}, "interband_ε2": {"0.5 eV": 86, "0.75 eV": 62, "1 eV": 43, "1.25 eV": 31, "1.5 eV": 27, "2 eV": 24, "3 eV": 16, "5 eV": 6.1}, "colour_CIELAB": {"L*": 80, "a*": 0, "b*": 1, "C*": 1}, "sunlight_absorbed_by_an_opaque_piece_percent": 40, "daylight_through_a_10_nm_film_percent": 20, "width_of_hyperbolic_range_eV": 0.0, "absorption_of_a_small_sphere_in_water_um2_per_um3": {"400 to 700 nm": 13, "700 to 1350 nm": 4.8}, "mean_interband_ε2_from_800_to_2500_nm": 47}, "structure": {"cell": {"a": 14.106, "b": 5.601, "c": 5.901, "beta": 104.95}, "sites": [["Mg", "4e", 0, 0.0828, 0.25], ["Hf", "8f", 0.1, 0.4195, 0.9526], ["Zr", "8f", 0.1974, 0.0959, 0.6598]], "relaxed_in": "r²SCAN", "starting_structure": "a calculated one from the Alexandria database"}, "ground_state": {"method": "r²SCAN", "program": "dft", "energy_above_hull_meV_per_atom": 83, "magnetic_order": "none"}, "notes_on_the_results": {"notes": ["The free electrons' plasma energy is 2.28 eV (2.5 at 29° from a, 2.2 at 44° from c and 2.1 along b). The plasmon is given for light polarised in the direction in which the crystal conducts best. That polarisation's ε₁ first rises through zero at 0.34 eV, but with an ε₂ of 156 that is too damped to count as a plasmon. The lowest zero that is sharp, or has little loss, is the plasmon at 15.74 eV.", "For light polarised in the direction in which the crystal conducts best, the ε₂ of the transitions between bands is already over 1 at 0.3 eV, the lowest energy that is looked at, so no onset is given. A clear window, in which it stays under 1 just above the plasmon, is looked for only where the plasmon lies under 5 eV.", "At 633 nm, by axis, ε is −1.1 + 23i along a, 1.1 + 26i perpendicular to the ab plane and 1.5 + 24i along b. Depending on the polarisation, the reflectance runs from 55 to 58%, a contrast of 3 points.", "The absorption of a small sphere of it in water has no strong, clear peak between 0.5 and 5 eV, but rises to 86 μm² per μm³ by 5 eV. The sphere's plasmon needs ε₁ near −3.5 and a small ε₂.", "From 1.16 eV to 2.18 eV, ε₁ is negative for one polarisation and positive for another, and that is the widest of several such stretches. But to count as hyperbolic it has to be larger in size than ε₂ in both, and no such range is 0.05 eV wide. Within that stretch it comes nearest at 1.52 eV, where ε is −6.9 + 25i at 29° from a and 4.2 + 26i at 44° from c."]}, "run_times": {"this_property": ["r²SCAN single point with independent-particle optics (10 atoms, 280 k-points, 140-point k-mesh for the optics, 191 bands, k·p interpolation between the k-points): 63 s on 16 vCPUs (Intel Xeon)."]}}